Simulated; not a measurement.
{"material": "amorphous SiO₂/largely crystalline HfO₂ with an oxide layer of 75% La and 25% Ga", "family": "dipole layers between amorphous silica and largely crystalline hafnia", "design": {"dopant": "La", "codopant": "Ga", "share": 25}, "added_cations_1e14_per_cm2": {"Ga": 1.81, "La": 5.44}, "method": "Learned potentials made this structure. NEP89 quenched the two films, and PET-MAD relaxed them, and then, with every mass set to 25 u, melted the middle of the stack at 5000 K, held it at 3200 K for 4.5 ps, cooled it to 1400 K in 9 ps and then to 100 K, and relaxed it. r²SCAN at 500 eV (PAW, Γ point, dipole correction) then relaxed it for up to 12 steps, towards 0.12 eV/Å. Atoms tagged 0 stayed where the potentials put them, and those tagged 2 moved as one body. The undoped stacks' and crystalline oxides' values were calculated beforehand in the DFT code, with the same PAW files. A threshold shift is the vacuum step of a blank, which is the same stack with a layer of HfO₂, less this stack's.", "check_against_measurements": "This method missed its check: for six elements, differences between mean shifts were 0.32 V off, where 0.25 was allowed and predicting no change gives 0.44. That supports a large change's direction, and not its size. The other quantities are unchecked. No measured shift was compared for Ga.", "limits": "There is no silicon channel, gate metal or fixed charge, and the layer was put at the interface by hand. The potentials have no explicit long-range electrostatics. PET-MAD's energies favour large dipoles more than r²SCAN's do, so it probably exaggerates differences between layers. The slab's free faces can set its gap. The melt's height is fixed by an assumed volume for each oxide, which the added thickness mostly repeats.", "note": "This is one small glass. Its step scatters from glass to glass by 0.6 to 1.2 V, depending on the layer, so only the mean of many is a prediction. A state's shares are as the DFT code divides it among the atoms, and another division would give other shares.", "zero_of_the_shifts": "The blank only adds HfO₂ to HfO₂, which should shift nothing, yet its vacuum step lies 0.26 ± 0.05 V from that of the stack with no layer, for an unknown cause. So the zero of these shifts is unsure by about that much, and those from the blank were mostly more negative than the measured ones.", "threshold_shift_of_all_cells_V": {"mean": -0.557, "standard_error": 0.062, "cells": 128, "mean_from_the_stack_with_no_layer": -0.292}, "r2SCAN": {"vacuum_step_hafnia_less_silica_eV": -1.6, "slab_gap_eV": 3.904, "highest_filled_state_shares": {"Si": 0.03, "O": 0.94, "Hf": 0.01, "Ga": 0.0, "La": 0.02}, "lowest_empty_state_shares": {"Si": 0.0, "O": 0.41, "Hf": 0.59, "Ga": 0.0, "La": 0.0}, "threshold_shift_V": 0.638, "largest_force_left_eV_per_angstrom": 0.098, "dopants": {"Ga": {"effective_coordination_number": 3.84, "oxygen_bond_angstrom": 1.853, "share_of_its_oxygens_on_Si": 0.38, "share_of_its_oxygens_on_Hf": 0.75}, "La": {"effective_coordination_number": 5.48, "oxygen_bond_angstrom": 2.408, "share_of_its_oxygens_on_Si": 0.36, "share_of_its_oxygens_on_Hf": 0.76}}, "Si_O_Si_bridges": 41, "oxygens_on_one_Si": 14, "O_O_bonds": 0}, "structure_from_the_learned_potentials": {"cell_angstrom": [10.5, 10.5, 29.0], "elements": "Si O Si O O Si Si O Si O O O O Si O Si O O O O Si O Si O O Si Si Si O O O O Si O O Si O O O Si O O O Si O Si O O O O O O O Si Si O O O O O O O Si Si Si O Si O O Si O O Hf Hf Hf Hf Hf O O O Hf Hf O Hf Hf O O O O O O Hf O O O O O O Hf Hf O Hf O O O O O O Hf O O O Hf O Hf O Hf Hf O O O O O Hf O Hf O O O O O Hf Hf O Hf Hf O O O O O O O O O Ga La La La O O O O O O O O La O O O Ga La La", "tags": "11110010100100000000010111100001010100101010001010110011000111111111001122212222211122112112121211111212111212122212112122121212122112212111212211111111111111111111", "positions_angstrom": [[7.024, 4.76, 9.041], [5.642, 2.611, 11.811], [2.594, 0.71, 14.122], [1.931, 10.25, 15.299], [0.617, 8.298, 5.718], [5.634, 7.336, 8.398], [4.76, 3.324, 10.684], [6.863, 6.361, 8.848], [1.125, 0.003, 16.688], [8.092, 10.269, 7.794], [0.619, 5.64, 5.853], [4.868, 8.04, 9.62], [3.835, 1.949, 5.227], [0.667, 4.243, 6.684], [4.625, 6.351, 7.572], [8.202, 0.136, 6.2], [4.425, 3.103, 7.469], [7.179, 9.641, 5.388], [0.771, 4.534, 8.282], [8.822, 2.155, 8.428], [4.677, 1.736, 8.307], [5.656, 4.169, 9.627], [8.435, 2.931, 7.061], [2.328, 8.842, 9.864], [5.996, 9.209, 13.643], [2.737, 5.572, 11.637], [1.175, 1.313, 11.518], [1.352, 7.004, 6.314], [7.817, 1.752, 6.077], [5.42, 7.312, 5.226], [9.778, 3.491, 6.361], [1.973, 0.419, 12.662], [3.579, 0.453, 5.87], [10.081, 0.978, 11.855], [2.006, 3.444, 6.251], [3.656, 8.327, 10.633], [9.753, 10.49, 5.719], [1.272, 7.04, 7.947], [3.441, 7.046, 11.592], [5.799, 8.831, 5.792], [4.284, 9.237, 11.853], [2.869, 7.014, 5.765], [1.424, 2.839, 11.73], [7.788, 0.97, 8.842], [6.238, 1.427, 8.631], [0.658, 9.84, 6.215], [8.183, 4.549, 10.134], [2.009, 0.063, 5.661], [9.967, 6.365, 9.784], [0.725, 9.852, 7.824], [7.981, 0.462, 10.369], [8.399, 9.582, 12.431], [3.978, 0.544, 7.448], [3.627, 3.347, 6.073], [4.693, 8.254, 13.168], [1.449, 0.746, 10.016], [5.976, 8.555, 7.385], [4.214, 4.76, 5.474], [7.401, 4.099, 7.584], [2.05, 5.538, 13.089], [3.703, 7.896, 14.378], [4.063, 2.112, 9.779], [9.009, 5.711, 10.951], [0.844, 5.933, 9.092], [9.224, 10.256, 11.219], [3.776, 4.367, 11.413], [1.062, 9.788, 9.419], [8.064, 6.906, 11.475], [4.566, 9.791, 5.31], [4.319, 6.324, 5.97], [10.189, 9.377, 10.245], [1.874, 5.675, 10.279], [7.044, 4.45, 22.242], [9.631, 2.697, 23.341], [4.38, 9.699, 23.333], [0.961, 2.704, 19.352], [9.633, 9.696, 23.338], [8.484, 0.95, 23.766], [5.634, 6.198, 21.758], [2.913, 6.199, 21.953], [1.797, 4.45, 22.245], [3.081, 6.27, 18.893], [1.112, 6.239, 18.093], [8.841, 9.999, 19.885], [9.63, 6.196, 23.34], [5.675, 4.452, 23.717], [7.685, 7.393, 14.973], [7.434, 4.397, 20.174], [0.424, 7.952, 23.707], [1.674, 4.551, 15.724], [5.453, 9.316, 16.639], [1.797, 7.95, 22.237], [6.936, 7.971, 20.145], [8.483, 4.45, 23.769], [2.038, 1.01, 20.083], [0.424, 4.445, 23.714], [9.708, 5.072, 12.227], [7.732, 9.733, 18.274], [10.48, 6.497, 19.623], [2.72, 9.569, 19.543], [6.573, 1.415, 15.059], [7.046, 7.945, 22.238], [3.52, 6.46, 16.991], [2.91, 2.702, 21.957], [4.737, 5.226, 19.312], [2.644, 3.226, 18.27], [5.668, 6.92, 13.026], [0.386, 2.692, 21.759], [8.062, 2.606, 19.325], [8.165, 6.196, 21.947], [4.101, 8.021, 19.199], [5.631, 2.708, 21.757], [7.047, 0.95, 22.239], [2.91, 9.7, 21.945], [6.557, 6.08, 19.466], [5.673, 0.951, 23.706], [9.352, 4.749, 16.799], [5.799, 9.088, 18.582], [8.484, 7.942, 23.766], [9.763, 1.229, 19.557], [8.159, 2.701, 21.952], [3.234, 7.953, 23.764], [0.975, 1.567, 17.222], [4.381, 2.701, 23.343], [9.843, 3.616, 18.543], [1.794, 0.949, 22.239], [4.453, 0.026, 19.174], [3.234, 0.948, 23.764], [1.8, 7.754, 20.128], [0.382, 9.701, 21.753], [5.674, 7.95, 23.71], [7.485, 7.833, 13.088], [6.322, 2.9, 16.448], [3.233, 4.453, 23.774], [4.382, 6.2, 23.343], [3.006, 3.22, 16.263], [5.633, 9.695, 21.75], [8.077, 1.96, 17.372], [9.823, 8.364, 19.351], [1.533, 4.538, 20.15], [0.389, 6.195, 21.76], [6.22, 2.975, 18.456], [0.424, 0.945, 23.713], [8.156, 9.697, 21.956], [7.22, 0.951, 20.177], [9.626, 1.613, 16.535], [4.418, 2.363, 19.588], [8.702, 8.062, 16.911], [6.356, 0.826, 12.76], [10.022, 10.257, 16.337], [7.412, 4.646, 16.367], [4.494, 1.716, 16.772], [2.29, 2.209, 14.637], [1.766, 9.542, 17.8], [9.994, 6.316, 15.84], [4.182, 0.451, 14.126], [9.699, 3.135, 15.546], [0.492, 3.826, 13.54], [8.788, 6.058, 18.494], [6.417, 7.158, 17.754], [4.755, 4.126, 15.812], [5.143, 0.307, 15.71], [1.832, 6.751, 15.406], [5.499, 6.465, 15.674]]}, "structure_after_r2SCAN": {"cell_angstrom": [10.5, 10.5, 29.0], "elements": "Si O Si O O Si Si O Si O O O O Si O Si O O O O Si O Si O O Si Si Si O O O O Si O O Si O O O Si O O O Si O Si O O O O O O O Si Si O O O O O O O Si Si Si O Si O O Si O O Hf Hf Hf Hf Hf O O O Hf Hf O Hf Hf O O O O O O Hf O O O O O O Hf Hf O Hf O O O O O O Hf O O O Hf O Hf O Hf Hf O O O O O Hf O Hf O O O O O Hf Hf O Hf Hf O O O O O O O O O Ga La La La O O O O O O O O La O O O Ga La La", "tags": "11110010100100000000010111100001010100101010001010110011000111111111001122212222211122112112121211111212111212122212112122121212122112212111212211111111111111111111", "positions_angstrom": [[7.022, 4.764, 9.03], [5.691, 2.69, 11.796], [2.709, 0.718, 14.018], [2.049, 10.254, 15.186], [0.617, 8.298, 5.718], [5.634, 7.336, 8.398], [4.773, 3.355, 10.67], [6.863, 6.361, 8.848], [1.281, 0.018, 16.591], [8.092, 10.269, 7.794], [0.619, 5.64, 5.853], [4.912, 8.071, 9.615], [3.835, 1.949, 5.227], [0.667, 4.243, 6.684], [4.625, 6.351, 7.572], [8.202, 0.136, 6.2], [4.425, 3.103, 7.469], [7.179, 9.641, 5.388], [0.771, 4.534, 8.282], [8.822, 2.155, 8.428], [4.677, 1.736, 8.307], [5.648, 4.178, 9.588], [8.435, 2.931, 7.061], [2.378, 8.868, 9.83], [6.115, 9.267, 13.556], [2.788, 5.634, 11.597], [1.281, 1.347, 11.442], [1.352, 7.004, 6.314], [7.817, 1.752, 6.077], [5.42, 7.312, 5.226], [9.778, 3.491, 6.361], [2.062, 0.419, 12.572], [3.579, 0.453, 5.87], [10.178, 1.045, 11.783], [2.006, 3.444, 6.251], [3.7, 8.376, 10.613], [9.753, 10.49, 5.719], [1.272, 7.04, 7.947], [3.487, 7.104, 11.568], [5.799, 8.831, 5.792], [4.356, 9.298, 11.803], [2.869, 7.014, 5.765], [1.574, 2.861, 11.663], [7.788, 0.97, 8.842], [6.238, 1.427, 8.631], [0.658, 9.84, 6.215], [8.18, 4.528, 10.114], [2.009, 0.063, 5.661], [10.002, 6.334, 9.794], [0.725, 9.852, 7.824], [8.031, 0.471, 10.37], [8.554, 9.615, 12.43], [3.978, 0.544, 7.448], [3.627, 3.347, 6.073], [4.799, 8.324, 13.11], [1.517, 0.777, 9.938], [5.976, 8.555, 7.385], [4.214, 4.76, 5.474], [7.401, 4.099, 7.584], [2.073, 5.623, 13.035], [3.824, 7.959, 14.322], [4.082, 2.122, 9.79], [9.035, 5.66, 10.932], [0.87, 5.929, 9.083], [9.318, 10.303, 11.198], [3.834, 4.434, 11.407], [1.113, 9.81, 9.393], [8.127, 6.886, 11.44], [4.566, 9.791, 5.31], [4.319, 6.324, 5.97], [10.258, 9.401, 10.238], [1.953, 5.714, 10.225], [7.227, 4.492, 22.113], [9.814, 2.739, 23.211], [4.564, 9.742, 23.204], [1.126, 2.738, 19.229], [9.816, 9.739, 23.209], [8.667, 0.993, 23.637], [5.818, 6.24, 21.628], [3.096, 6.241, 21.824], [1.98, 4.492, 22.115], [3.264, 6.304, 18.774], [1.285, 6.287, 17.967], [9.01, 10.027, 19.754], [9.813, 6.238, 23.211], [5.858, 4.495, 23.588], [7.818, 7.413, 14.869], [7.619, 4.435, 20.048], [0.607, 7.994, 23.577], [1.807, 4.562, 15.638], [5.602, 9.352, 16.522], [1.98, 7.992, 22.108], [7.124, 8.004, 20.019], [8.666, 4.492, 23.639], [2.219, 1.049, 19.958], [0.607, 4.488, 23.585], [9.718, 4.977, 12.189], [7.887, 9.776, 18.159], [10.669, 6.534, 19.495], [2.905, 9.609, 19.43], [6.715, 1.443, 14.945], [7.229, 7.987, 22.109], [3.691, 6.492, 16.888], [3.093, 2.744, 21.827], [4.919, 5.263, 19.19], [2.803, 3.269, 18.149], [5.759, 6.983, 12.947], [0.569, 2.734, 21.629], [8.226, 2.642, 19.197], [8.348, 6.238, 21.817], [4.275, 8.056, 19.099], [5.814, 2.75, 21.628], [7.23, 0.992, 22.109], [3.093, 9.743, 21.816], [6.746, 6.117, 19.328], [5.856, 0.994, 23.576], [9.511, 4.778, 16.677], [5.959, 9.121, 18.446], [8.667, 7.985, 23.637], [9.941, 1.251, 19.422], [8.342, 2.744, 21.823], [3.417, 7.996, 23.634], [1.145, 1.584, 17.104], [4.564, 2.744, 23.214], [10.009, 3.643, 18.424], [1.978, 0.992, 22.11], [4.629, 0.062, 19.048], [3.417, 0.99, 23.635], [1.974, 7.792, 20.01], [0.566, 9.743, 21.624], [5.858, 7.992, 23.58], [7.59, 7.877, 13.012], [6.479, 2.935, 16.327], [3.416, 4.495, 23.644], [4.565, 6.242, 23.213], [3.158, 3.246, 16.142], [5.816, 9.738, 21.621], [8.225, 1.971, 17.256], [9.992, 8.4, 19.225], [1.706, 4.589, 20.024], [0.572, 6.237, 21.63], [6.393, 3.038, 18.329], [0.607, 0.987, 23.583], [8.34, 9.739, 21.827], [7.401, 0.993, 20.055], [9.781, 1.624, 16.44], [4.585, 2.395, 19.441], [8.845, 8.088, 16.809], [6.461, 0.887, 12.642], [10.177, 10.261, 16.272], [7.572, 4.674, 16.246], [4.647, 1.745, 16.668], [2.422, 2.221, 14.532], [1.947, 9.565, 17.693], [10.139, 6.345, 15.719], [4.298, 0.476, 14.027], [9.843, 3.14, 15.448], [0.622, 3.834, 13.478], [8.965, 6.09, 18.362], [6.587, 7.199, 17.626], [4.908, 4.143, 15.686], [5.284, 0.336, 15.59], [1.969, 6.796, 15.336], [5.654, 6.462, 15.546]]}, "run_times": ["melt and quench of 2 cells with the learned potential PET-MAD, 64 runs (164 atoms): 2,234 to 7,259 s each on 4 vCPUs (AMD EPYC, Intel Xeon).", "r²SCAN relaxation, 128 runs (164 atoms): 120 to 1,363 s each on 16 vCPUs (AMD EPYC, Intel Xeon).", "HSE06 single point, 4 runs (164 atoms): 431 to 812 s each on 16 vCPUs (AMD EPYC, Intel Xeon)."]}